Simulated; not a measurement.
{"formula": "Rb3Nb(O2)4", "space_group": "I-42m", "property": "second-order optical susceptibility", "method": {"name": "r²SCAN perturbation theory to third order, for the electrons at low frequency with the ions held", "program": "The DFT code, with our own scripts for the figures over directions", "known_error": "In our tests on 17 crystals with gaps over 1.5 eV in r²SCAN, a main entry was typically 15% from the one measured with infrared light and at worst 3 times it, in NaNO₂, and small entries were far rougher."}, "notes": ["The response has local fields but no excitons, and keeps r²SCAN's own gap, which is about 3.4 eV on its k-mesh, though a mesh can miss the band edges.", "d is half of χ⁽²⁾, in Voigt's notation with x, y and z along a, b and c. Symmetry, and Kleinman's at low frequency, gives the entries that aren't listed, and all change sign in the inverted crystal.", "A powder's d is Kurtz and Perry's root mean square over orientations, which ignores phase matching. The largest d is a size, without its sign.", "Miller's ratio is the powder's d over the cube of the mean linear susceptibility.", "The remaining notes are on the crystal's structure and ground state.", "In a wide-gap oxide of Ti, V, Nb, Ta, Mo or W, the gap in r²SCAN is typically 0 to 15% below the measured edge of absorption, by our tests."], "structure": {"cell": {"a": 7.1, "c": 7.961}, "sites": [["Rb", "2a", 0, 0, 0], ["Rb", "4d", 0, 0.5, 0.25], ["Nb", "2b", 0, 0, 0.5], ["O", "8i", 0.1353, 0.1353, 0.3149], ["O", "8i", 0.2045, 0.2045, 0.4795]], "relaxed_in": "r²SCAN", "starting_structure": "a calculated one from the Materials Project"}, "values": {"powder_d_pm_per_V": 0.67, "largest_d_with_pump_and_harmonic_polarised_alike_pm_per_V": 0.92, "light_polarised_for_that_d": "at θ = 55° from z and φ = 45° from x", "d_pm_per_V": {"d14": -0.8}, "refractive_indices_for_light_polarised": {"across c": 1.634, "along c": 1.633}, "miller_ratio_pm_per_V": 0.144}, "ground_state": {"method": "r²SCAN", "program": "dft", "energy_above_hull_meV_per_atom": 79, "magnetic_order": "none"}, "run_times": {"this_property": ["r²SCAN DFPT Raman tensors and χ⁽²⁾ with their ground state (12 atoms, 3×3×3 k-mesh, further k-points of its own for the field's response): 27 s on 16 vCPUs (AMD EPYC)."]}}